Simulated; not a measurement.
{"series": "Gases splitting across Te–O in amorphous TeO₂", "what_changes": "the gas", "about": "These values are gathered from the members' own records, and the series may have further members that aren't given here. A pair of members is compared in the methods that have both. The methods disagree on it if two put it in opposite orders, each by more than any stated margin, and it's otherwise too close to tell if one is within that margin. Signs are counted likewise. A percentage is null where the mean size is within the margin. Agreement between methods doesn't show that they're right.", "quantities": [{"quantity": "the lowest top over the free gas, in eV", "methods_and_checks": ["Plane-wave PAW DFT in VASP 6.6.1, at Γ, in periodic amorphous cells with no surface, which a learned potential quenched or annealed and DFT relaxed. The learned potential PET-MAD searched the bonds, and r²SCAN+rVV10 repeated a few. The other methods are single points at its structures. A molecule H–Y splits across a bond M–X, to give M–Y and X–H. It reacts, with no second one to help it, and energies have no zero-point term. A top is a path's highest saddle, and its barrier counts from the lowest minimum found before it, inside the film. A lowest value is among the few bonds that DFT repeated, and a typical one is a mean over about three near the potential's median. Energies over the free gas include the strain of making room in a cell of fixed volume, which a surface would spare, and which can outweigh the bonds' own energies in a dense film or for a large molecule. At a metal, Y usually ends among several cations, of which M is only one and needn't be the nearest, so a film's different bonds can give much the same products. In a silicate X may have no second Si, so that the reaction there cuts no bridge between two Si. These reactions missed our thin check against measurements: the lowest energies of reaction were about 1.1 eV (530%) too low, the measured ones lay between our lowest and typical ones, and one of three orders was wrong. In small molecules all four functionals put such tops about 0.2 eV (15%) under CCSD(T)'s, so their agreement doesn't bound the error. A typical value is also unsure by about 0.2 eV (11 to 27%), from the choice of bonds. In films with a metal, a harder search moved values by up to 0.4 eV (about half their size), and a large molecule's typical ones by far more."], "members": [{"member": "NH₃", "r²SCAN+rVV10": 0.61, "r²SCAN": 0.91, "rev-vdW-DF2": 0.74, "PBE0-D3(BJ)": 0.55}, {"member": "H₂O", "note": "Of the 6 bonds studied, the molecule splits at another bond first at 1. The path's own end is only 0.18 eV under its top, so the way on to the products' lowest form may pass higher.", "r²SCAN+rVV10": 0.05, "r²SCAN": 0.29, "rev-vdW-DF2": 0.03, "PBE0-D3(BJ)": 0.07}, {"member": "HF", "note": "Of the 7 bonds studied, the molecule splits at another bond first at 6. By the potential, the molecule splits at another bond first at 3 of 16 random bonds, so it may have easier ways to react.", "r²SCAN+rVV10": -0.26, "r²SCAN": -0.07, "rev-vdW-DF2": -0.29, "PBE0-D3(BJ)": -0.14}], "agreement": {"margin": 0.1, "all methods": {"on_each_member's_sign": {"agree": 1, "disagree": 0, "too_close_to_tell": 2}, "on_each_pair's_order": {"agree": 3, "disagree": 0}}, "r²SCAN against r²SCAN+rVV10": {"on_each_member's_sign": {"agree": 1, "disagree": 0, "too_close_to_tell": 2}, "on_each_pair's_order": {"agree": 3, "disagree": 0}, "mean_difference": 0.243, "mean_absolute_difference_as_percent_of_the_mean_size": 79.3, "mean_absolute_difference_in_changes_between_members_as_percent_of_their_mean_size": 12.6}, "rev-vdW-DF2 against r²SCAN+rVV10": {"on_each_member's_sign": {"agree": 2, "disagree": 0, "too_close_to_tell": 1}, "on_each_pair's_order": {"agree": 3, "disagree": 0}, "mean_difference": 0.0267, "mean_absolute_difference_as_percent_of_the_mean_size": 19.6, "mean_absolute_difference_in_changes_between_members_as_percent_of_their_mean_size": 18.4}, "PBE0-D3(BJ) against r²SCAN+rVV10": {"on_each_member's_sign": {"agree": 2, "disagree": 0, "too_close_to_tell": 1}, "on_each_pair's_order": {"agree": 3, "disagree": 0}, "mean_difference": 0.0267, "mean_absolute_difference_as_percent_of_the_mean_size": 21.7, "mean_absolute_difference_in_changes_between_members_as_percent_of_their_mean_size": 20.7}}}, {"quantity": "the barrier at the bond with the lowest top, in eV", "methods_and_checks": ["Plane-wave PAW DFT in VASP 6.6.1, at Γ, in periodic amorphous cells with no surface, which a learned potential quenched or annealed and DFT relaxed. The learned potential PET-MAD searched the bonds, and r²SCAN+rVV10 repeated a few. The other methods are single points at its structures. A molecule H–Y splits across a bond M–X, to give M–Y and X–H. It reacts, with no second one to help it, and energies have no zero-point term. A top is a path's highest saddle, and its barrier counts from the lowest minimum found before it, inside the film. A lowest value is among the few bonds that DFT repeated, and a typical one is a mean over about three near the potential's median. Energies over the free gas include the strain of making room in a cell of fixed volume, which a surface would spare, and which can outweigh the bonds' own energies in a dense film or for a large molecule. At a metal, Y usually ends among several cations, of which M is only one and needn't be the nearest, so a film's different bonds can give much the same products. In a silicate X may have no second Si, so that the reaction there cuts no bridge between two Si. These reactions missed our thin check against measurements: the lowest energies of reaction were about 1.1 eV (530%) too low, the measured ones lay between our lowest and typical ones, and one of three orders was wrong. In small molecules all four functionals put such tops about 0.2 eV (15%) under CCSD(T)'s, so their agreement doesn't bound the error. A typical value is also unsure by about 0.2 eV (11 to 27%), from the choice of bonds. In films with a metal, a harder search moved values by up to 0.4 eV (about half their size), and a large molecule's typical ones by far more."], "members": [{"member": "NH₃", "r²SCAN+rVV10": 0.57, "r²SCAN": 0.57, "rev-vdW-DF2": 0.63, "PBE0-D3(BJ)": 0.53}, {"member": "H₂O", "note": "Of the 6 bonds studied, the molecule splits at another bond first at 1. The path's own end is only 0.18 eV under its top, so the way on to the products' lowest form may pass higher.", "r²SCAN+rVV10": 0.66, "r²SCAN": 0.66, "rev-vdW-DF2": 0.46, "PBE0-D3(BJ)": 0.67}, {"member": "HF", "note": "Of the 7 bonds studied, the molecule splits at another bond first at 6. By the potential, the molecule splits at another bond first at 3 of 16 random bonds, so it may have easier ways to react.", "r²SCAN+rVV10": 0.55, "r²SCAN": 0.56, "rev-vdW-DF2": 0.44, "PBE0-D3(BJ)": 0.61}], "agreement": {"margin": 0.1, "all methods": {"on_each_member's_sign": {"agree": 3, "disagree": 0}, "on_each_pair's_order": {"agree": 0, "disagree": 1, "too_close_to_tell": 2}}, "r²SCAN against r²SCAN+rVV10": {"on_each_member's_sign": {"agree": 3, "disagree": 0}, "on_each_pair's_order": {"agree": 0, "disagree": 0, "too_close_to_tell": 3}, "mean_difference": 0.00333, "mean_absolute_difference_as_percent_of_the_mean_size": 0.6, "mean_absolute_difference_in_changes_between_members_as_percent_of_their_mean_size": null}, "rev-vdW-DF2 against r²SCAN+rVV10": {"on_each_member's_sign": {"agree": 3, "disagree": 0}, "on_each_pair's_order": {"agree": 0, "disagree": 0, "too_close_to_tell": 3}, "mean_difference": -0.0833, "mean_absolute_difference_as_percent_of_the_mean_size": 20.8, "mean_absolute_difference_in_changes_between_members_as_percent_of_their_mean_size": null}, "PBE0-D3(BJ) against r²SCAN+rVV10": {"on_each_member's_sign": {"agree": 3, "disagree": 0}, "on_each_pair's_order": {"agree": 0, "disagree": 0, "too_close_to_tell": 3}, "mean_difference": 0.01, "mean_absolute_difference_as_percent_of_the_mean_size": 6.2, "mean_absolute_difference_in_changes_between_members_as_percent_of_their_mean_size": null}}}, {"quantity": "the lowest energy of reaction, in eV", "methods_and_checks": ["Plane-wave PAW DFT in VASP 6.6.1, at Γ, in periodic amorphous cells with no surface, which a learned potential quenched or annealed and DFT relaxed. The learned potential PET-MAD searched the bonds, and r²SCAN+rVV10 repeated a few. The other methods are single points at its structures. A molecule H–Y splits across a bond M–X, to give M–Y and X–H. It reacts, with no second one to help it, and energies have no zero-point term. A top is a path's highest saddle, and its barrier counts from the lowest minimum found before it, inside the film. A lowest value is among the few bonds that DFT repeated, and a typical one is a mean over about three near the potential's median. Energies over the free gas include the strain of making room in a cell of fixed volume, which a surface would spare, and which can outweigh the bonds' own energies in a dense film or for a large molecule. At a metal, Y usually ends among several cations, of which M is only one and needn't be the nearest, so a film's different bonds can give much the same products. In a silicate X may have no second Si, so that the reaction there cuts no bridge between two Si. These reactions missed our thin check against measurements: the lowest energies of reaction were about 1.1 eV (530%) too low, the measured ones lay between our lowest and typical ones, and one of three orders was wrong. In small molecules all four functionals put such tops about 0.2 eV (15%) under CCSD(T)'s, so their agreement doesn't bound the error. A typical value is also unsure by about 0.2 eV (11 to 27%), from the choice of bonds. In films with a metal, a harder search moved values by up to 0.4 eV (about half their size), and a large molecule's typical ones by far more."], "members": [{"member": "NH₃", "r²SCAN+rVV10": -0.1, "r²SCAN": 0.23, "rev-vdW-DF2": -0.26, "PBE0-D3(BJ)": -0.21}, {"member": "H₂O", "note": "M and X stay bonded.", "r²SCAN+rVV10": -0.68, "r²SCAN": -0.44, "rev-vdW-DF2": -0.47, "PBE0-D3(BJ)": -0.67}, {"member": "HF", "note": "M and X stay bonded.", "r²SCAN+rVV10": -1.18, "r²SCAN": -1.01, "rev-vdW-DF2": -0.95, "PBE0-D3(BJ)": -1.1}], "agreement": {"margin": 0.1, "all methods": {"on_each_member's_sign": {"agree": 2, "disagree": 1}, "on_each_pair's_order": {"agree": 3, "disagree": 0}}, "r²SCAN against r²SCAN+rVV10": {"on_each_member's_sign": {"agree": 2, "disagree": 0, "too_close_to_tell": 1}, "on_each_pair's_order": {"agree": 3, "disagree": 0}, "mean_difference": 0.247, "mean_absolute_difference_as_percent_of_the_mean_size": 37.8, "mean_absolute_difference_in_changes_between_members_as_percent_of_their_mean_size": 14.8}, "rev-vdW-DF2 against r²SCAN+rVV10": {"on_each_member's_sign": {"agree": 2, "disagree": 0, "too_close_to_tell": 1}, "on_each_pair's_order": {"agree": 3, "disagree": 0}, "mean_difference": 0.0933, "mean_absolute_difference_as_percent_of_the_mean_size": 30.6, "mean_absolute_difference_in_changes_between_members_as_percent_of_their_mean_size": 36.1}, "PBE0-D3(BJ) against r²SCAN+rVV10": {"on_each_member's_sign": {"agree": 2, "disagree": 0, "too_close_to_tell": 1}, "on_each_pair's_order": {"agree": 3, "disagree": 0}, "mean_difference": -0.00667, "mean_absolute_difference_as_percent_of_the_mean_size": 10.2, "mean_absolute_difference_in_changes_between_members_as_percent_of_their_mean_size": 17.6}}}, {"quantity": "a typical top over the free gas, in eV", "methods_and_checks": ["Plane-wave PAW DFT in VASP 6.6.1, at Γ, in periodic amorphous cells with no surface, which a learned potential quenched or annealed and DFT relaxed. The learned potential PET-MAD searched the bonds, and r²SCAN+rVV10 repeated a few. The other methods are single points at its structures. A molecule H–Y splits across a bond M–X, to give M–Y and X–H. It reacts, with no second one to help it, and energies have no zero-point term. A top is a path's highest saddle, and its barrier counts from the lowest minimum found before it, inside the film. A lowest value is among the few bonds that DFT repeated, and a typical one is a mean over about three near the potential's median. Energies over the free gas include the strain of making room in a cell of fixed volume, which a surface would spare, and which can outweigh the bonds' own energies in a dense film or for a large molecule. At a metal, Y usually ends among several cations, of which M is only one and needn't be the nearest, so a film's different bonds can give much the same products. In a silicate X may have no second Si, so that the reaction there cuts no bridge between two Si. These reactions missed our thin check against measurements: the lowest energies of reaction were about 1.1 eV (530%) too low, the measured ones lay between our lowest and typical ones, and one of three orders was wrong. In small molecules all four functionals put such tops about 0.2 eV (15%) under CCSD(T)'s, so their agreement doesn't bound the error. A typical value is also unsure by about 0.2 eV (11 to 27%), from the choice of bonds. In films with a metal, a harder search moved values by up to 0.4 eV (about half their size), and a large molecule's typical ones by far more."], "members": [{"member": "NH₃", "note": "It's over 3 bonds. The potential found a path of this reaction's own at only 9 of 16 random bonds. M and X stay bonded at 2 of them. A doubt at one of them: The path's own end is only 0.04 eV under its top, so the way on to the products' lowest form may pass higher.", "r²SCAN+rVV10": 1.64, "r²SCAN": 1.94, "rev-vdW-DF2": 1.64, "PBE0-D3(BJ)": 1.53}, {"member": "H₂O", "note": "It's over 3 bonds. The potential found a path of this reaction's own at only 8 of 16 random bonds. M and X stay bonded at 1 of them.", "r²SCAN+rVV10": 1.06, "r²SCAN": 1.3, "rev-vdW-DF2": 1.12, "PBE0-D3(BJ)": 1.13}, {"member": "HF", "note": "Of the 3 typical bonds studied, the molecule splits at another bond first at 3."}], "agreement": {"margin": 0.1, "all methods": {"on_each_member's_sign": {"agree": 2, "disagree": 0}, "on_each_pair's_order": {"agree": 1, "disagree": 0}}, "r²SCAN against r²SCAN+rVV10": {"on_each_member's_sign": {"agree": 2, "disagree": 0}, "on_each_pair's_order": {"agree": 1, "disagree": 0}, "mean_difference": 0.27, "mean_absolute_difference_as_percent_of_the_mean_size": 20.0, "mean_absolute_difference_in_changes_between_members_as_percent_of_their_mean_size": 10.3}, "rev-vdW-DF2 against r²SCAN+rVV10": {"on_each_member's_sign": {"agree": 2, "disagree": 0}, "on_each_pair's_order": {"agree": 1, "disagree": 0}, "mean_difference": 0.03, "mean_absolute_difference_as_percent_of_the_mean_size": 2.2, "mean_absolute_difference_in_changes_between_members_as_percent_of_their_mean_size": 10.3}, "PBE0-D3(BJ) against r²SCAN+rVV10": {"on_each_member's_sign": {"agree": 2, "disagree": 0}, "on_each_pair's_order": {"agree": 1, "disagree": 0}, "mean_difference": -0.02, "mean_absolute_difference_as_percent_of_the_mean_size": 6.7, "mean_absolute_difference_in_changes_between_members_as_percent_of_their_mean_size": 31.0}}}, {"quantity": "a typical barrier, in eV", "methods_and_checks": ["Plane-wave PAW DFT in VASP 6.6.1, at Γ, in periodic amorphous cells with no surface, which a learned potential quenched or annealed and DFT relaxed. The learned potential PET-MAD searched the bonds, and r²SCAN+rVV10 repeated a few. The other methods are single points at its structures. A molecule H–Y splits across a bond M–X, to give M–Y and X–H. It reacts, with no second one to help it, and energies have no zero-point term. A top is a path's highest saddle, and its barrier counts from the lowest minimum found before it, inside the film. A lowest value is among the few bonds that DFT repeated, and a typical one is a mean over about three near the potential's median. Energies over the free gas include the strain of making room in a cell of fixed volume, which a surface would spare, and which can outweigh the bonds' own energies in a dense film or for a large molecule. At a metal, Y usually ends among several cations, of which M is only one and needn't be the nearest, so a film's different bonds can give much the same products. In a silicate X may have no second Si, so that the reaction there cuts no bridge between two Si. These reactions missed our thin check against measurements: the lowest energies of reaction were about 1.1 eV (530%) too low, the measured ones lay between our lowest and typical ones, and one of three orders was wrong. In small molecules all four functionals put such tops about 0.2 eV (15%) under CCSD(T)'s, so their agreement doesn't bound the error. A typical value is also unsure by about 0.2 eV (11 to 27%), from the choice of bonds. In films with a metal, a harder search moved values by up to 0.4 eV (about half their size), and a large molecule's typical ones by far more."], "members": [{"member": "NH₃", "note": "It's over 3 bonds. The potential found a path of this reaction's own at only 9 of 16 random bonds. M and X stay bonded at 2 of them. A doubt at one of them: The path's own end is only 0.04 eV under its top, so the way on to the products' lowest form may pass higher.", "r²SCAN+rVV10": 1.8, "r²SCAN": 1.8, "rev-vdW-DF2": 1.72, "PBE0-D3(BJ)": 1.75}, {"member": "H₂O", "note": "It's over 3 bonds. The potential found a path of this reaction's own at only 8 of 16 random bonds. M and X stay bonded at 1 of them.", "r²SCAN+rVV10": 1.35, "r²SCAN": 1.35, "rev-vdW-DF2": 1.3, "PBE0-D3(BJ)": 1.42}, {"member": "HF", "note": "Of the 3 typical bonds studied, the molecule splits at another bond first at 3."}], "agreement": {"margin": 0.1, "all methods": {"on_each_member's_sign": {"agree": 2, "disagree": 0}, "on_each_pair's_order": {"agree": 1, "disagree": 0}}, "r²SCAN against r²SCAN+rVV10": {"on_each_member's_sign": {"agree": 2, "disagree": 0}, "on_each_pair's_order": {"agree": 1, "disagree": 0}, "mean_difference": 0.0, "mean_absolute_difference_as_percent_of_the_mean_size": 0.0, "mean_absolute_difference_in_changes_between_members_as_percent_of_their_mean_size": 0.0}, "rev-vdW-DF2 against r²SCAN+rVV10": {"on_each_member's_sign": {"agree": 2, "disagree": 0}, "on_each_pair's_order": {"agree": 1, "disagree": 0}, "mean_difference": -0.065, "mean_absolute_difference_as_percent_of_the_mean_size": 4.1, "mean_absolute_difference_in_changes_between_members_as_percent_of_their_mean_size": 6.7}, "PBE0-D3(BJ) against r²SCAN+rVV10": {"on_each_member's_sign": {"agree": 2, "disagree": 0}, "on_each_pair's_order": {"agree": 1, "disagree": 0}, "mean_difference": 0.01, "mean_absolute_difference_as_percent_of_the_mean_size": 3.8, "mean_absolute_difference_in_changes_between_members_as_percent_of_their_mean_size": 26.7}}}, {"quantity": "a typical energy of reaction, in eV", "methods_and_checks": ["Plane-wave PAW DFT in VASP 6.6.1, at Γ, in periodic amorphous cells with no surface, which a learned potential quenched or annealed and DFT relaxed. The learned potential PET-MAD searched the bonds, and r²SCAN+rVV10 repeated a few. The other methods are single points at its structures. A molecule H–Y splits across a bond M–X, to give M–Y and X–H. It reacts, with no second one to help it, and energies have no zero-point term. A top is a path's highest saddle, and its barrier counts from the lowest minimum found before it, inside the film. A lowest value is among the few bonds that DFT repeated, and a typical one is a mean over about three near the potential's median. Energies over the free gas include the strain of making room in a cell of fixed volume, which a surface would spare, and which can outweigh the bonds' own energies in a dense film or for a large molecule. At a metal, Y usually ends among several cations, of which M is only one and needn't be the nearest, so a film's different bonds can give much the same products. In a silicate X may have no second Si, so that the reaction there cuts no bridge between two Si. These reactions missed our thin check against measurements: the lowest energies of reaction were about 1.1 eV (530%) too low, the measured ones lay between our lowest and typical ones, and one of three orders was wrong. In small molecules all four functionals put such tops about 0.2 eV (15%) under CCSD(T)'s, so their agreement doesn't bound the error. A typical value is also unsure by about 0.2 eV (11 to 27%), from the choice of bonds. In films with a metal, a harder search moved values by up to 0.4 eV (about half their size), and a large molecule's typical ones by far more."], "members": [{"member": "NH₃", "note": "It's over 3 bonds. The potential found a path of this reaction's own at only 9 of 16 random bonds. M and X stay bonded at 2 of them. ", "r²SCAN+rVV10": 1.09, "r²SCAN": 1.39, "rev-vdW-DF2": 1.02, "PBE0-D3(BJ)": 0.92}, {"member": "H₂O", "note": "It's over 3 bonds. The potential found a path of this reaction's own at only 8 of 16 random bonds. M and X stay bonded at 1 of them.", "r²SCAN+rVV10": 0.15, "r²SCAN": 0.39, "rev-vdW-DF2": 0.27, "PBE0-D3(BJ)": 0.18}, {"member": "HF", "note": "It's over 3 bonds. The potential found a path of this reaction's own at only 1 of 16 random bonds. M and X stay bonded at 3 of them.", "r²SCAN+rVV10": 0.01, "r²SCAN": 0.19, "rev-vdW-DF2": 0.04, "PBE0-D3(BJ)": 0.05}], "agreement": {"margin": 0.1, "all methods": {"on_each_member's_sign": {"agree": 2, "disagree": 0, "too_close_to_tell": 1}, "on_each_pair's_order": {"agree": 3, "disagree": 0}}, "r²SCAN against r²SCAN+rVV10": {"on_each_member's_sign": {"agree": 2, "disagree": 0, "too_close_to_tell": 1}, "on_each_pair's_order": {"agree": 3, "disagree": 0}, "mean_difference": 0.24, "mean_absolute_difference_as_percent_of_the_mean_size": 57.6, "mean_absolute_difference_in_changes_between_members_as_percent_of_their_mean_size": 11.1}, "rev-vdW-DF2 against r²SCAN+rVV10": {"on_each_member's_sign": {"agree": 2, "disagree": 0, "too_close_to_tell": 1}, "on_each_pair's_order": {"agree": 3, "disagree": 0}, "mean_difference": 0.0267, "mean_absolute_difference_as_percent_of_the_mean_size": 17.6, "mean_absolute_difference_in_changes_between_members_as_percent_of_their_mean_size": 17.6}, "PBE0-D3(BJ) against r²SCAN+rVV10": {"on_each_member's_sign": {"agree": 2, "disagree": 0, "too_close_to_tell": 1}, "on_each_pair's_order": {"agree": 3, "disagree": 0}, "mean_difference": -0.0333, "mean_absolute_difference_as_percent_of_the_mean_size": 19.2, "mean_absolute_difference_in_changes_between_members_as_percent_of_their_mean_size": 19.4}}}]}